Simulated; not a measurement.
{"property": "capture of carriers at a defect's level", "host": "monoclinic HfO₂", "formula": "HfO2", "space_group": "P2_1/c", "defect": "Tc on a site of Hf", "symbol": "Tc_Hf", "level": "(+3/+2)", "series": ["Capture at the levels of Tc_Hf in monoclinic HfO₂", "Capture at the (+3/+2) level of Tc_Hf in monoclinic HfO₂, alone and with a neighbouring defect", "Capture at the (+3/+2) level of defects on a site of Hf in monoclinic HfO₂", "Capture at the (+3/+2) level of Tc on a cation's site, in several hosts"], "method": "Every value is calculated by DFT, and not measured, in our plane-wave PAW DFT code. Each is under its method's name: the screened hybrid HSE06; DD-r²SCAN, which is r²SCAN with a share of 1/ε∞ = 0.22 of unscreened exact exchange; the middle-range hybrid HISS; or plain r²SCAN, whose gap is too narrow. The cell has 144 sites, on r²SCAN's lattice, with one mean-value k-point and smooth cutoffs centred on 510 eV (HSE06 and HISS) and 540 eV (DD-r²SCAN and r²SCAN). Each charge's start came from a search of many sites, shapes and spins in r²SCAN and HSE06. HSE06 relaxed those starts. To find two states that a downhill path joins, one charge's structure is then given the other charge and relaxed. Each method relaxed both states at those spins, and followed each along the line through the minima, with closed shells kept unpolarised. Lower electronic states were searched for at both minima's structures, and not at the other points. The points take a looser SCF tolerance than the default, which moved a test's energy by under 0.2 meV. Where the carrier leaves its orbital on the defect, the difference of the two curves is extended as a straight line. Levels have Kumagai and Oba's correction (Phys. Rev. B 89, 195205), and count from that method's own band edges. The ions beyond the cell are added, as a second vibration that a point charge displaces, to the relaxation energies, Huang–Rhys factors, light, barriers and cross-sections. Cross-sections follow Alkauskas, Yan and Van de Walle (Phys. Rev. B 90, 075202), on each method's anharmonic curves. All take HSE06's electron–phonon coupling with the bands within 26 meV of the edge, uncorrected for the cell's charge, and a point charge's Sommerfeld factor at HSE06's harmonic mean mass. That analysis is by our own code. There is no spin–orbit coupling, dispersion term, vibrational entropy or narrowing of the gap by vibrations.", "lab_check": {"result": "This kind missed most of the marks that were set before it was compared with measurements. Only its levels passed. The figures are HSE06's, mostly for Si, Ge and GaN, and no gate oxide or silicon nitride was checked.", "levels": "Passed in HSE06 and DD-r²SCAN, and missed in the other two. 55 of 57 were found, and missed by 0.13 eV on average (10% of the gap), and by up to 0.67. DD-r²SCAN's missed by 0.13, HISS's by 0.18 and r²SCAN's by 0.28. Differences within a host missed by 0.14 eV, which is 90% of their mean size, though those over 0.2 eV had the right sign in 93% of pairs. The only three in oxides (Ga₂O₃ and ZnO) were all about 0.4 eV too shallow (34 to 71% of their depth). HSE06's gaps of GaN and AlN are 8% too narrow, and the other hybrids' 5 to 16% too wide. Oxides' gaps may be further off.", "relaxation_energies": "Missed. 20 were too large by 0.17 eV on average (53% of the measured mean), as an offset and not a factor, and the other hybrids' were larger still. In GaN about 0.07 eV of that comes from how the measured ones are defined. Changes within a host were good to 28%, and those over 0.1 eV had the right sign in 96% of pairs. Ten phonon energies were 37% too low, largely as they leave out the ions beyond the cell.", "light": "Missed. All 16 energies were too low, by 0.45 eV on average (17%; DD-r²SCAN's missed by 12% and HISS's by 11%) and by up to 1.3 in ZnO, though changes over 0.2 eV within a host all had the right sign. Ten widths in GaN were within 11% on average, but their order was unreliable.", "cross_sections": "Missed badly. 30 of 44 got a value. The 16 that release under three times their relaxation energy were off by a median factor of 10, and by up to 10⁵. The other 14 were off by a median factor of about 6,000, and by up to 10¹⁰ or more, nearly all too low, as were all 7 at attractive centres.", "barriers": "Missed. The cross-sections' own had a value for only 11, which missed by 0.02 eV on average, or as much as their size. Of the 16 classical barriers on the curves, 8 were under 0.1 eV, and the rest were 0.12 to 2.3 eV. So a high barrier or a small cross-section here doesn't show that the real capture is slow."}, "known_error": "A random sample, of 69 levels of 25 defects, was repeated in HSE06 in a cell about twice as large, at one k-point. In gaps over 2 eV the levels moved by 0.3% of the gap on average, the relaxation energies by 1.5% of their mean and the barriers by 5% of theirs. In narrower gaps those were 1.3%, 7% and 27%, the last mostly in a few cases. Cross-sections typically moved under twofold, but at worst by over 10⁵ (in Ge). By the later, fuller set of those repeats, about one in nine distances between the minima, and one in seven Huang–Rhys factors, moved by 10% or more. Searching 26 crossings in all coordinates changed their barriers by about 20% of their mean, and lowered 5 by over 0.1 eV. In a small cell, VASP's HSE06 repeated 172 sums of the two relaxation energies to 0.3% of their mean in the wider gaps, and to 0.5% in the narrower. In one more it ended in another electronic state, and was 55% higher. A barrier that rests on an extended curve is rough. Searching 47 defects again, with three times the random moves, found a state that was over 0.1 eV lower at 5 of their 154 stable charges (3%), all in oxides.", "definitions": "Q is the mass-weighted distance along the straight line from the higher charge's minimum (x = 0) to the lower's (x = 1). A charge's relaxation energy is its energy at the other's structure above its own minimum. Its phonon energy is from the cell's curvature along Q about that minimum, and its Huang–Rhys factor counts the phonons in its relaxation. A barrier on the curves is the least classical energy at which the two states meet, with the carrier at its band's edge. Tunnelling or a crossing off the line can make a real activation energy far lower, and a repulsive centre's field adds to it. Marcus's is (released − λ)²/4λ, for the mean relaxation energy λ, where the two are within twofold. A capture is inverted if it releases more than the final charge's relaxation energy. Light's energies are vertical ones, between the level and that band's edge. They're given where they lie in the gap and both charges keep the carrier on the defect, and don't show that it glows. A width is at half height, for a Gaussian. It takes one vibration along the line for all those in the cell, and so is narrower than they would give wherever soft and stiff ones both take part. A cross-section is for direct capture by many phonons alone, into one final structure, and is the coefficient over √(3kT/m), with the density-of-states mass. It leaves out capture through excited or hydrogen-like states, other vibrations, Auger capture and light, so a real one can be far larger. The carrier is taken to be in its band, though many oxides trap holes by themselves. A host's atom between the sites, with an empty site beside it, has sometimes just swung aside by about 1 Å, with its bonds whole. A small v is a vacancy.", "notes_with_values_in_HSE06_unless_they_name_another_method": ["In this host HSE06 traps a hole with no defect, about 0.11 eV from its band's edge. So a defect binds one only by as much as its level is deeper than that.", "Some of these results are doubtful; see the notes after them."], "band_gap_eV": {"HSE06": 5.72, "DD-r²SCAN": 6.58, "HISS": 6.58, "r²SCAN": 4.59}, "level_above_valence_band_eV": {"HSE06": 0.42, "DD-r²SCAN": 0.68, "HISS": 0.51, "r²SCAN": 0.04}, "distance_between_the_minima_u½Å": {"HSE06": 2.22, "DD-r²SCAN": 2.24, "HISS": 2.33, "r²SCAN": 1.88}, "longest_move_of_an_atom_Å": {"HSE06": 0.15, "DD-r²SCAN": 0.15, "HISS": 0.16, "r²SCAN": 0.12}, "part_of_each_relaxation_energy_from_ions_beyond_the_cell_eV": 0.28, "states": [{"charge": 3, "net_spin_μB": 0, "structure_in_HSE06": "One Tc lies on a 7-fold site of Hf, with 7 O at 1.78 to 2.27 Å.", "relaxation_energy_eV": {"HSE06": 0.82, "DD-r²SCAN": 0.85, "HISS": 0.93, "r²SCAN": 0.64}, "phonon_energy_meV": {"HSE06": 32, "DD-r²SCAN": 32, "HISS": 33, "r²SCAN": 31}, "Huang_Rhys_factor": {"HSE06": 20.0, "DD-r²SCAN": 21.0, "HISS": 23.0, "r²SCAN": 15.0}}, {"charge": 2, "net_spin_μB": 1, "structure_in_HSE06": "One Tc lies on a 7-fold site of Hf, with 7 O at 1.82 to 2.26 Å.", "relaxation_energy_eV": {"HSE06": 0.92, "DD-r²SCAN": 0.96, "HISS": 1.03, "r²SCAN": 0.76}, "phonon_energy_meV": {"HSE06": 32, "DD-r²SCAN": 33, "HISS": 33, "r²SCAN": 33}, "Huang_Rhys_factor": {"HSE06": 23.0, "DD-r²SCAN": 24.0, "HISS": 26.0, "r²SCAN": 18.0}}], "electron_capture": {"reaction": "Tc_Hf(+3) + e⁻ → Tc_Hf(+2)", "centre": "attractive", "energy_released_eV": {"HSE06": 5.3, "DD-r²SCAN": 5.9, "HISS": 6.07, "r²SCAN": 4.55}, "barrier_rests_on_an_extended_curve_in": "HSE06, DD-r²SCAN, HISS and r²SCAN", "barrier_on_the_curves_eV": {"HSE06": "over 2.5", "DD-r²SCAN": "over 2.5", "HISS": "over 2.5", "r²SCAN": "over 2.5"}, "Marcus's_barrier_eV": {"HSE06": "over 2.5", "DD-r²SCAN": "over 2.5", "HISS": "over 2.5", "r²SCAN": "over 2.5"}, "emitted_light_eV": {"HSE06": 4.38, "DD-r²SCAN": 4.94, "HISS": 5.03, "r²SCAN": 3.79}, "its_width_at_0_K_eV": {"HSE06": 0.51, "DD-r²SCAN": 0.52, "HISS": 0.53, "r²SCAN": 0.48}, "doubts_on_the_cross_section": "In HSE06 the capture releases over three times its relaxation energy, where one vibration gives far too little, and other routes usually take over. An attractive centre often captures much faster through its hydrogen-like states.", "direct_multiphonon_cross_section_at_300_K_cm²": {"HSE06": "under 1e-24", "DD-r²SCAN": "under 1e-24", "HISS": "under 1e-24", "r²SCAN": "under 1e-24"}, "in_HSE06": {"coupling_eV_per_u½Å": 0.0065, "coupling_taken_at": "Tc_Hf(+2)", "Sommerfeld_factor_at_300_K": 31.0}}, "hole_capture": {"reaction": "Tc_Hf(+2) + h⁺ → Tc_Hf(+3)", "centre": "repulsive", "energy_released_eV": {"HSE06": 0.42, "DD-r²SCAN": 0.68, "HISS": 0.51, "r²SCAN": 0.04}, "barrier_on_the_curves_eV": {"HSE06": 0.05, "DD-r²SCAN": 0.01, "HISS": 0.05}, "Marcus's_barrier_eV": {"HSE06": 0.06, "DD-r²SCAN": 0.01, "HISS": 0.06, "r²SCAN": 0.16}, "absorbed_light_that_frees_the_carrier_eV": {"HSE06": 1.34, "DD-r²SCAN": 1.64, "HISS": 1.54, "r²SCAN": 0.79}, "doubts_on_the_cross_section": "With the coupling at Tc_Hf(+2) instead, HSE06 gives 9.3e-22 cm². A point charge overstates the repulsion of so heavy or weakly screened a carrier.", "direct_multiphonon_cross_section_at_300_K_cm²": {"HSE06": 1e-23, "DD-r²SCAN": 5.2e-23, "HISS": 1.1e-23, "r²SCAN": "under 1e-24"}, "its_range_among_the_hybrids_in_decades": 0.7, "in_HSE06": {"coupling_eV_per_u½Å": 0.0007, "coupling_taken_at": "Tc_Hf(+3)", "Sommerfeld_factor_at_300_K": 6.9e-06, "coefficient_at_300_K_cm³_per_s": 6.7e-17, "cross_section_cm²": {"150 K": "under 1e-24", "450 K": 6.8e-23}, "its_activation_energy_near_300_K_eV": 0.13}}, "agreement_between_methods": {"the_level_lies": {"in the gap's lower half": "HSE06, DD-r²SCAN, HISS and r²SCAN"}, "the_lower_barrier_on_the_curves_is": {"the hole's": "HSE06, DD-r²SCAN, HISS and r²SCAN"}, "the_electron's_capture_is": {"inverted": "HSE06, DD-r²SCAN, HISS and r²SCAN"}, "the_hole's_capture_is": {"not inverted": "HSE06, DD-r²SCAN, HISS and r²SCAN"}, "range_of_λ_among_the_hybrids_as_percent_of_its_mean": 12}, "atoms_in_HSE06": {"orbital_that_takes_the_carrier": "By Löwdin's projections at x = 0.5 and one k-point, which can make like atoms differ, it has 54% on Tc1 (mostly d), 10% on O2 (mostly p), 8% on O3 (mostly p) and 7% on O1 (mostly p), and 2% on the half of the atoms that is furthest from the defect.", "bonds_and_near_distances_that_change_most_Å_from_+3_to_+2": ["Hf4–O3 2.562 → 2.380", "O3–Tc1 1.848 → 1.996", "Hf3–O2 2.365 → 2.234", "O4–Hf2 2.433 → 2.329", "O4–Tc1 1.901 → 1.984", "Hf1–O1 2.332 → 2.251"], "columns": "atom | place at x = 0, in Å from the defect's middle | move to x = 1, in Å | moments at x = 0 and 1, in μB | Bader charges likewise", "nearest_atoms": ["Tc1 | 0.00 0.00 0.00 | 0.01 -0.01 0.01 | 0.00 0.79 | 2.77 2.60", "O1 | 1.05 -1.30 -0.59 | 0.02 -0.03 -0.05 | 0.00 0.02 | -0.99 -1.06", "O2 | 1.45 1.03 0.27 | 0.04 0.07 -0.01 | 0.00 0.06 | -0.99 -1.10", "O3 | -0.61 1.30 -1.16 | 0.03 0.11 -0.10 | 0.00 0.04 | -1.09 -1.22", "O4 | -1.44 -0.93 0.82 | -0.03 -0.05 0.08 | 0.00 0.02 | -1.14 -1.22", "O5 | 0.63 -0.53 1.83 | 0.04 -0.03 -0.04 | 0.00 0.01 | -1.18 -1.19", "O6 | -1.08 -0.99 -1.60 | 0.00 0.04 0.05 | 0.00 -0.01 | -1.27 -1.27", "O7 | -1.07 1.57 1.24 | -0.01 -0.01 -0.02 | 0.00 0.01 | -1.32 -1.34", "Hf1 | 0.39 -2.15 -2.67 | 0.01 0.02 0.03 | 0.00 0.01 | 2.77 2.77", "Hf2 | -0.44 -2.15 2.67 | -0.01 0.01 -0.03 | 0.00 0.01 | 2.79 2.78", "Hf3 | 2.92 2.72 -0.47 | -0.04 -0.03 0.02 | 0.00 0.00 | 2.78 2.79", "Hf4 | 0.46 3.12 -2.61 | -0.02 -0.03 0.02 | 0.00 0.00 | 2.76 2.77"]}, "curves_in_HSE06": {"columns": "x | Q in u½Å | the cell's energy in eV above its own minimum, of Tc_Hf(+3) | of Tc_Hf(+2). Brackets mark a point that the curve leaves out, as one charge's electrons are changing their state there or before it, and a dash one that wasn't obtained.", "points": ["-1.83 | -4.06 | 2.635 | (5.848)", "-1.39 | -3.10 | 1.430 | (4.057)", "-0.96 | -2.12 | 0.626 | 2.606", "-0.49 | -1.10 | 0.156 | 1.467", "0.00 | 0.00 | 0.000 | 0.637", "0.25 | 0.56 | 0.036 | 0.354", "0.50 | 1.11 | 0.140 | 0.156", "0.75 | 1.67 | 0.307 | 0.039", "1.00 | 2.22 | 0.533 | 0.000", "1.48 | 3.28 | 1.110 | 0.138", "1.99 | 4.43 | (1.911) | 0.602", "2.51 | 5.57 | (2.823) | 1.409", "3.03 | 6.74 | – | 2.478"]}, "host_crystal": {"primitive_cell_Å": ["5.1136 0.0000 -0.0068", "0.0000 5.1816 0.0000", "-0.8647 0.0000 5.2237"], "supercell_matrix": [[-1, 2, -1], [1, 2, 1], [2, -1, -1]], "nearest_image_Å": 12.4, "means_over_directions_in_r²SCAN": {"optical_permittivity": 4.55, "static_permittivity": 17.6, "mean_longitudinal_optical_phonon_meV": 83}, "masses_of_one_band_and_valley_in_HSE06": {"electron": {"density_of_states": 1.6, "harmonic_mean": 1.3}, "hole": {"density_of_states": 3.1, "harmonic_mean": 2.7}}}, "notes_on_the_results": {"notes_with_values_in_HSE06_unless_they_name_another_method": ["With no defect, this host traps two holes in HSE06 as an O–O bond, and this level is little deeper than that, if at all. "]}, "run_times": ["HSE06 relaxation and search for lower electronic states in our DFT code, 3 runs (144 atoms): 31 to 42 s each on one H200.", "HSE06 in our DFT code: both charges' relaxations, the points of both curves, and the searches for lower electronic states (144 atoms): 275 s on one H100.", "HSE06 relaxation of the perfect supercell, and band edges in the primitive cell, in our DFT code (144 atoms): 19 s on one H200.", "HSE06 electron–phonon couplings with the band edges in our DFT code (144 atoms): 157 s on one H200.", "DD-r²SCAN in our DFT code: both charges' relaxations, the points of both curves, and the searches for lower electronic states (144 atoms): 422 s on one H200.", "DD-r²SCAN relaxation of the perfect supercell, and band edges in the primitive cell, in our DFT code (144 atoms): 17 s on one H200.", "HISS in our DFT code: both charges' relaxations, the points of both curves, and the searches for lower electronic states (144 atoms): 342 s on one H200.", "HISS relaxation of the perfect supercell, and band edges in the primitive cell, in our DFT code (144 atoms): 49 s on one H200.", "r²SCAN in our DFT code: both charges' relaxations, the points of both curves, and the searches for lower electronic states (144 atoms): 1,459 s on 32 vCPUs (AMD EPYC).", "r²SCAN relaxation of the perfect supercell, and band edges in the primitive cell, in our DFT code (144 atoms): 20 s on 32 vCPUs (AMD EPYC)."]}